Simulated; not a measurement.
{"formula": "Na2Cd2TeO6", "space_group": "C2/m", "property": "spin–orbit splittings at the band edges", "method": {"name": "r²SCAN with spin–orbit coupling", "program": "dft", "known_error": "In our tests on 11 semiconductors with no atom heavier than tellurium, r²SCAN's split-off energies were typically 5% under the measured ones (in Carrier and Wei, arXiv:cond-mat/0403409), while its gaps are usually too narrow, and its spin splittings have had only one test against measurement (Sakano et al., arXiv:1205.3005)."}, "notes": ["The bands, and so the gap, were made self-consistent with spin–orbit coupling, with no atom moved.", "The crystal has an inversion, which with time reversal keeps every level twofold, so no band's spins are split.", "Coordinates of k are in the reciprocal axes of the conventional cell.", "The remaining notes are on the crystal's structure and ground state.", "The gap of an oxide of Zn, Cd, In or tetravalent Sn in r²SCAN is often half the real one."], "values": {"r²SCAN_gap_without_the_coupling_eV": 2.1, "r²SCAN_gap_with_the_coupling_eV": 2.11, "valence_top_at": "zone-boundary point k = (0, 1, 0)", "conduction_bottom_at": "Γ", "valence_spin_splitting_meV": 0, "valence_spin_splitting_coefficient_α_eV_Å": 0, "conduction_spin_splitting_meV": 0, "conduction_spin_splitting_coefficient_α_eV_Å": 0}, "structure": {"cell": {"a": 5.781, "b": 9.561, "c": 5.789, "beta": 110}, "sites": [["Na", "4g", 0, 0.1734, 0], ["Cd", "4h", 0, 0.3386, 0.5], ["Te", "2c", 0, 0, 0.5], ["O", "4i", 0.2076, 0, 0.2974], ["O", "8j", 0.2063, 0.1467, 0.7052]], "relaxed_in": "r²SCAN", "starting_structure": "a calculated one, made by putting other elements into a structure from the Materials Project or the Crystallography Open Database and relaxing it with the learned potential PET-OMat"}, "ground_state": {"method": "r²SCAN", "program": "dft", "energy_above_hull_meV_per_atom": 26, "magnetic_order": "none"}, "notes_on_the_results": {"notes": ["Without the coupling, neither edge is a threefold level that lies clear of the other bands, so no split-off energy is given."]}, "run_times": {"this_property": ["r²SCAN+SOC single point with band energies (11 atoms, 4×4×4 k-mesh, with a search for the band edges over many further k-points): 9 s on 16 vCPUs (AMD EPYC)."]}}